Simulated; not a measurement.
{"formula": "InAlN2", "space_group": "I-42d", "property": "point defect", "of": {"defect": "Al on In's site"}, "method": {"name": "r²SCAN supercell at one k-point, searched from several starting structures in PBEsol, corrected for its size, and set against HSE06's band edges", "program": "VASP 6.6.1, with our DFT code for the band edges and the permittivity, and pydefect 0.10.1 for the correction", "known_error": "This sort of defect wasn't checked systematically, but donors' levels deeper than 0.1 eV were 0.4 eV from measured ones on average, and anion vacancies' 0.6 eV; formation energies were 0.5 eV off for Schottky and Frenkel pairs, nearly all in halides, and a like calculation of neutral oxygen vacancies was 0.8 eV off."}, "notes": ["Charges from +2 to −2 were calculated, in a supercell of 80 atoms whose images lie 10.3 Å apart. There, at one mean-value k-point, away from Γ, VASP relaxed 13 defect structures with PBEsol, and then, with r²SCAN, the best at each charge that the defect held. A relaxation stops, often at its first step in the second functional, once it is predicted to gain under 4 meV more in the first or 8 meV in the second, and that gain is counted. One that runs out of steps may have up to 50 meV left. The size correction (after Kumagai and Oba) uses a static permittivity of 10.1 to 10.4 by axis.", "An electron that might trap itself beside it wasn't sought. Only the nearest neighbours are listed, so longer bonds may be left out. HSE06 often makes so wide a gap too narrow, by a few tenths of an eV or, in the widest, by over 2 eV, so levels may lie further from one edge or both than is given, and one just inside the true gap may be missed. The edges' error also passes into the formation energies of charged states, and of those with a shallow or localised carrier.", "The remaining notes are on the crystal's structure and ground state.", "The gap in r²SCAN is typically 20 to 30% too narrow, by our tests."], "caution": "Some of these results are doubtful; see the notes after them.", "values": {"host_band_gap_eV": 2.54, "stable_charges": [0], "transition_levels": [], "formation_energy_with_fermi_level_at_valence_band_top_eV": {"+2": 1.08, "0": 0.35}, "formation_energy_with_fermi_level_in_mid_gap_eV": 0.35, "growth_for_these_energies": {"chemical_potentials_from_elements_at_0_K_eV": {"Al": -3.06, "In": 0.0}, "in_equilibrium_with": ["the phases into which the crystal would decompose, in its place", "elemental In", "solid AlN from the Materials Project"]}}, "structure": {"cell": {"a": 4.707, "c": 9.184}, "sites": [["In", "4a", 0, 0, 0], ["Al", "4b", 0, 0, 0.5], ["N", "8d", 0.2985, 0.25, 0.125]], "relaxed_in": "r²SCAN", "starting_structure": "a calculated one from the Alexandria database"}, "ground_state": {"method": "r²SCAN", "program": "our DFT code", "energy_above_hull_meV_per_atom": 35, "magnetic_order": "none"}, "notes_on_the_results": {"notes": ["Aligned by the mean electrostatic potential, HSE06's valence-band top lies 0.59 eV below r²SCAN's, and its conduction-band bottom 0.11 eV above r²SCAN's, whose gap is 1.84 eV with the supercell's settings. Unless it is said below, a deep level stays put while those edges move, so its depth changes by that edge's shift.", "The defect is neutral at every Fermi level, with no level in the gap. No positive state was found to be stable in the gap (though the crossing (+2/0) lies only 0.37 eV inside the valence band).", "At a charge of 0, it has 4 N at 1.94 Å, where In had 4 N at 2.16 Å.", "At a charge of +2 it or the atoms near it can rearrange, but the best such structure that was found misses being stable by 0.73 eV where it comes nearest: it has 4 N at 1.89 to 2.02 Å, where In had 4 N at 2.16 Å, and 2 N atoms have moved 0.7 to 0.8 Å off their sites.", "By these energies the crystal can't form from N₂ at 1000 K and 1 bar (−1.03 eV for N), so, of the growths that its competing phases allow, the one that needs the least of that gas is taken, whether or not it is the best. These energies put the crystal 35 meV per atom above its competing phases of other formulas, so it is taken as level with them, which narrows the chemical potentials' range or fixes them.", "The remaining notes are on the crystal's structure and ground state.", "Another structure of this formula, one from the Materials Project in space group Pna2_1, lies 22 meV per atom below the crystal."]}, "run_times": {"this_property": ["Our DFT code, r²SCAN single point (8 atoms, 5×5×5 k-mesh): 5 s on 4 vCPUs (AMD EPYC).", "Our DFT code, HSE06 single point (8 atoms, 5×5×5 k-mesh): 16 s on 16 vCPUs (AMD EPYC).", "Our DFT code, r²SCAN single point with band energies (8 atoms, 6×6×6 k-mesh, bands at 4 k-points): 7 s on 4 vCPUs (AMD EPYC).", "Our DFT code, r²SCAN DFPT Γ-point phonons, permittivity and Born charges with their ground state (8 atoms, 128 k-points, further k-points of its own for the field's response): 21 s on 16 vCPUs (AMD EPYC).", "pydefect, finite-size charge corrections, 15 runs: 2 to 4 s each on 4 vCPUs, summing to 33 s.", "Its runs, timed or not, include those on the perfect crystal, and any on an element, but not those behind its hull of competing phases."]}}